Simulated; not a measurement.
{"formula": "Li5TaO5", "space_group": "C2/m", "property": "point defect", "of": {"defect": "Cl on O's site", "site": ["O", "4i", 0.1569, 0, 0.8177]}, "method": {"name": "r²SCAN supercell at one k-point, searched from several starting structures in PBEsol, corrected for its size, and set against HSE06's band edges", "program": "VASP 6.6.1, with our DFT code for the band edges and the permittivity, and pydefect 0.10.1 for the correction", "known_error": "Twenty donors' levels were 0.15 eV from measured ones on average, but the seven deeper than 0.1 eV were 0.4 off and the worst 1.4; formation energies were 0.5 eV off for Schottky and Frenkel pairs, nearly all in halides, and a like calculation of neutral oxygen vacancies was 0.8 eV off."}, "notes": ["Charges from +1 to −1 were calculated, in a supercell of 88 atoms whose images lie 9.7 Å apart. There, at one mean-value k-point, away from Γ, VASP relaxed twelve defect structures with PBEsol, and then, with r²SCAN, the best at each charge that the defect held. A relaxation stops, often at its first step in the second functional, once it is predicted to gain under 4 meV more in the first or 8 meV in the second, and that gain is counted. One that runs out of steps may have up to 50 meV left. The size correction (after Kumagai and Oba) uses a static permittivity of 12 to 33 by axis. Of three sites it is on the one that is lowest at a charge of +1, by 0.60 and 2.03 eV in PBEsol. Its other charges were started only there, and on another site its levels may differ.", "Only the nearest neighbours are listed, so longer bonds may be left out. In such a compound of Ta, HSE06's gap may be too wide as well as too narrow, and the levels' depths err with it. The edges' error also passes into the formation energies of charged states, and of those with a shallow or localised carrier.", "The remaining notes are on the crystal's structure and ground state.", "In a wide-gap oxide of Ti, V, Nb, Ta, Mo or W, the gap in r²SCAN is typically 0 to 15% below the measured edge of absorption, by our tests."], "caution": "Some of these results are doubtful; see the notes after them.", "values": {"host_band_gap_eV": 5.37, "stable_charges": [1, 0], "further_charges_may_be_stable": true, "transition_levels": [{"charges": "+1/0", "above_valence_band_eV": 4.43, "below_conduction_band_eV": 0.93, "kind": "electron localised at the defect"}], "formation_energy_with_fermi_level_at_valence_band_top_eV": {"+1": -2.19, "0": 2.24}, "formation_energy_with_fermi_level_in_mid_gap_eV": 0.49, "growth_for_these_energies": {"favours_the_defect": "most", "chemical_potentials_from_elements_at_0_K_eV": {"Cl": -3.76, "O": -5.18}, "in_equilibrium_with": ["elemental Ta", "solid Li₂O from the Materials Project", "solid Li₈Ta₂O₉ (structure by analogy)", "solid LiCl from the Materials Project"]}, "unpaired_electrons": {"+1": 0, "0": 1}, "capture_of_a_carrier": {"charge_before": 0, "captures": "hole", "zero_phonon_line_eV": 4.43, "relaxation_energy_eV": 0.91, "mean_phonon_energy_meV": 90, "huang_rhys_factor": 10.1, "classical_barrier_to_nonradiative_capture_eV": 3.43, "emission_peak_if_radiative_eV": 3.53, "emission_width_at_300_K_eV": 0.69}}, "structure": {"cell": {"a": 9.709, "b": 3.993, "c": 5.794, "beta": 108.64}, "sites": [["Li", "2a", 0, 0, 0], ["Li", "4i", 0.2856, 0, 0.1535], ["Li", "4i", 0.3081, 0, 0.6393], ["Ta", "2c", 0, 0, 0.5], ["O", "2d", 0, 0.5, 0.5], ["O", "4i", 0.1459, 0, 0.3265], ["O", "4i", 0.1569, 0, 0.8177]], "relaxed_in": "r²SCAN", "starting_structure": "a calculated one from the Materials Project"}, "ground_state": {"method": "r²SCAN", "program": "our DFT code", "energy_above_hull_meV_per_atom": 4, "magnetic_order": "none"}, "notes_on_the_results": {"notes": ["Aligned by the mean electrostatic potential, HSE06's valence-band top lies 0.76 eV below r²SCAN's, and its conduction-band bottom 0.30 eV above r²SCAN's, whose gap is 4.31 eV with the supercell's settings. These values leave out spin–orbit coupling, which narrows the ground state's gap by 0.05 eV. Unless it is said below, a deep level stays put while those edges move, so its depth changes by that edge's shift.", "At the level (+1/0) the electron is localised on a single Ta (one with 1 Cl and 5 O neighbours). Its energy is taken from the orbital that it fills, in the distorted cell with that orbital empty, since r²SCAN would spread it out, and moves with the conduction-band bottom from r²SCAN to HSE06. It isn't known whether the defect can turn negative, since no starting structure put a second electron into the first one's distortion.", "At a charge of +1, it has 5 Li at 2.18 to 2.32 Å and 1 Ta at 2.51 Å, where O had 5 Li at 1.95 to 2.11 Å and 1 Ta at 1.98 Å. At a charge of 0 the defect has the localised electron. 64% of its orbital is on one Ta, with 8% on one O and 14% in all on two more Ta nearby. The first Ta's 5 bonds to O, of 1.85 to 1.98 Å, lengthen by between 0.01 and 0.08 Å, and its bond to Cl, of 2.51 Å, shortens by 0.03 Å.", "These energies put the crystal 4 meV per atom above its competing phases of other formulas, which is within the functional's error, so it is taken as level with them, which narrows the chemical potentials' range or fixes them.", "At a charge of 0 the defect can capture a hole from the valence-band top, which frees 4.43 eV. The atoms then move, by 1.3 amu^½ Å in mass-weighted distance, and give 0.91 eV to phonons, so the emission peaks at 3.53 eV. Of that relaxation, 0.45 eV is the correction for the cell's size, mostly for the ions' polarisation beyond it. The motion and its forces are only those within the cell. By the forces that set off that motion, the phonons' mean energy is 90 meV, and so the Huang–Rhys factor is 10. That makes the band 0.67 eV wide at half its height in the cold, and 0.69 eV at 300 K. The two states' parabolas cross 3.4 eV up, which is the classical barrier to capture without light. Any error in HSE06's gap passes into these energies. Stiff modes rule the phonons' mean energy, so the Huang–Rhys factor is a lower bound. The hole is taken from its band's edge, though by this method it first traps itself in this crystal, by 0.81 eV, which would lower the zero-phonon line by as much. In our tests in GaN, this method's emission peaks were 0.15 to 0.9 eV too low.", "At a charge of −1 the extra electrons spread widely from each of the search's usual starting structures that settled in PBEsol, whose conduction band lies too low. So four distorted starting structures were relaxed again at a k-point where that band lies 0.21 eV higher. None gave a settled structure with those electrons localised in the gap. A DX centre isn't ruled out.", "By this method an electron also traps itself in the perfect crystal, by 0.42 eV, so no more than the rest of its depth binds it to the defect.", "Cl₂ and O₂ are taken as no richer than at 1000 K and 1 bar, and all else is at 0 K. With the Fermi level less than 2.19 eV above the valence-band top its energy is below zero, so it would form until it had pushed the Fermi level back.", "The remaining notes are on the crystal's structure and ground state.", "Learned potentials relaxed some other structures of this formula and put them higher, and DFT didn't calculate them, so one may still be lower."]}, "run_times": {"this_property": ["Our DFT code, r²SCAN single point (11 atoms, 100 k-points): 6 s on 4 vCPUs (AMD EPYC).", "Our DFT code, HSE06 single point with band energies (11 atoms, 50 k-points, bands at 5 k-points): 25 s on 16 vCPUs (AMD EPYC).", "Our DFT code, r²SCAN single point with band energies (11 atoms, 240 k-points, bands at 4 k-points): 8 s on 4 vCPUs (AMD EPYC).", "Our DFT code, r²SCAN DFPT Γ-point phonons, permittivity and Born charges with their ground state (11 atoms, 100 k-points, further k-points of its own for the field's response): 19 s on 16 vCPUs (AMD EPYC).", "pydefect, finite-size charge corrections, 14 runs: 2 to 4 s each on 4 vCPUs, summing to 36 s.", "Its runs, timed or not, include those on the perfect crystal, and any on an element, but not those behind its hull of competing phases."]}}